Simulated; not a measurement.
{"formula": "La3Cu4Zn4", "space_group": "Immm", "property": "Bader charges", "method": {"name": "r²SCAN, with Bader's analysis of the density", "program": "our DFT code", "known_error": "In our tests on over 100 crystals, our DFT code's and VASP's mean charges of an element differed by 0.01 e in the median, and by about 0.3 e at most, in perchlorates, where our DFT code's match a calculation with all the electrons."}, "notes": ["Sites are numbered by element in the order of the structure's list, and are given only where an element's atoms differ by 0.05 e or more.", "A Bader charge is not an oxidation state: in a salt it's usually smaller, and in an alloy it also counts how the atoms share the space.", "Our own script averages the atoms' charges, and gives any maximum of the density on a bond between two like atoms of a non-metal or metalloid to those atoms.", "Electrons between the atoms, as in an electride, count as an atom's unless the density has a maximum there."], "caution": "The crystal's structure or ground state is in some doubt; see the notes after the results.", "values": {"mean_charges_e": {"La": 1.34, "Cu": -0.72, "Zn": -0.29}, "charges_of_unlike_sites_e": {"La1": 1.38, "La2": 1.33, "Cu1": -0.85, "Cu2": -0.59}, "mean_basin_volumes_Å3": {"La": 22.7, "Cu": 18.9, "Zn": 17.7}}, "structure": {"cell": {"a": 4.273, "b": 7.107, "c": 14.139}, "sites": [["La", "2a", 0, 0, 0], ["La", "4j", 0.5, 0, 0.3676], ["Cu", "4h", 0, 0.18, 0.5], ["Cu", "4i", 0, 0, 0.2155], ["Zn", "8l", 0, 0.3161, 0.331]], "relaxed_in": "r²SCAN", "starting_structure": "a calculated one from the Alexandria database"}, "ground_state": {"method": "r²SCAN", "program": "our DFT code", "energy_above_hull_meV_per_atom": 43, "magnetic_order": "none"}, "notes_on_the_results": {"notes": ["The remaining notes are on the crystal's structure and ground state.", "Another structure of this formula, one from Alexandria in space group Immm too but with its atoms arranged differently, lies 13 meV per atom below the crystal."]}, "run_times": {"this_property": ["Our DFT code, r²SCAN single point with Bader charges (11 atoms, 432 k-points): 71 s on 4 vCPUs (Intel Xeon)."]}}